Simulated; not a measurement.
{"step": "Ir(CH3C(CH2)CH3)(CO)3* → Ir(CO)3* + CH3C(CH2)CH3*", "face": "IrAl(110)", "about": "Part of a network of reactions for the thermal atomic layer deposition of IrAl on itself. The slab was cut from the crystal at rev-vdW-DF2's lattice (a = 3.006 Å), and is 6.5 Å thick, with its lowest 50% of atoms held and Al and Ir outermost. In rev-vdW-DF2 it had the lowest surface energy, by only 1 to 3%, of 8 endings of 5 low-index faces that aren't polar, each in its smallest cell, at chemical potentials midway between those of the film's equilibria with its two neighbouring solids. In rev-vdW-DF2's tests of this slab with Cl, CO and an adatom, a finer k-mesh than the energies' moved an energy of adsorption by up to 0.04 eV (2.2%), a wider cell (where the site was the same) by 0.02 eV (1.0%), and more held layers by 0.08 eV (4.1%), where the percentages are of those energies' mean size.", "method": "Plane-wave PAW DFT in our DFT code. rev-vdW-DF2 made the structures and vibrations, from starts that learned potentials proposed, and r²SCAN+rVV10, optB88-vdW and RPBE are single points on those structures. optB88-vdW is close kin to rev-vdW-DF2, so their agreement shows little, and RPBE has no dispersion, so it binds large fragments too weakly. A star marks what is adsorbed. Each fragment is alone in its cell on a clean face, where a film that grows is crowded and rough. Energies are electronic, with no zero-point energy unless they say so. The slab is Al56Ir56, with its lowest 56 atoms held, in a cell of 1.79 nm² by 27.5 Å, with a dipole correction. Its k-mesh is 2×2 shifted for structures and 2×2 shifted for energies, which are extrapolated from a Gaussian smearing of 0.2 eV. Each energy had a search for lower electronic states. rev-vdW-DF2's also tested for a magnet, and the other methods have spin only where it found one. Wavenumbers are with the slab held still, so by the reduced mass the stretch of a bond to one of its atoms is too low, by up to about half where that atom is much the lighter. Reactants and products are each at their lowest found, and apart, from runs that aren't among those timed here. Atoms count as bonded within 1.22 times the sum of their covalent radii plus 0.1 Å, and hollows of different stacking aren't told apart.", "search": "The learned potential PET-MAD began 32 scans, and refined the lowest, which it also tried at 24 other places. Another learned potential climbed from 32 copies of the lowest tops. DFT tried 2 of the lowest paths, and a lower one may exist. Moves between sites and conformers are taken to be faster than the step. One calculator jumped between all these structures, which is the likely cause of any warning on its trajectory's energy.", "known_errors": ["Against 15 barriers of small molecules on Ru, Rh, Ir and NiAl, derived from measurements (three are those of functionals that match molecular beams, one of them RPBE), the mean absolute error was 0.41 eV (46% of the mean size) in rev-vdW-DF2, 0.50 (55%) in r²SCAN+rVV10, 0.35 (39%) in optB88-vdW and 0.16 (18%) in RPBE. On average rev-vdW-DF2 put the 7 from the gas 0.56 eV (77%) too low, the 5 splittings on the surface 0.29 eV (31%) too low and the 3 recombinations 0.28 eV (22%) too high. In rev-vdW-DF2, 29 differences between them of over 0.2 eV (0.87 on average) were 58% off, and 86% had the right sign. So rev-vdW-DF2 missed our pass mark (0.2 eV and 25%, with differences under 50% off and 85% right in sign). RPBE met it. Trends between faces are barely tested. No measured case had a halogen, a precursor or a large ligand, or was on Mo or a silicide.", "In all 26 whole reactions that were checked against tabulated enthalpies (of metal halides, carbonyls and RuO₄), all four methods put the way from the gaseous precursor to the film too far uphill, by a mean 1.6 to 1.9 eV a molecule (47% to 57% of the mean size). Their spread doesn't show this error, and how it's shared among the steps is unknown.", "A random 162 steps were searched again on PET-MAD alone, about three times as hard and from another seed. In rev-vdW-DF2 its top was over 0.1 eV lower (about 14% of a typical barrier) in 24, and that much higher in 11. Only 10 of the lower ones were converged saddles that lead to the products, and those were at most 0.5 eV lower.", "As a test of the program alone, VASP made r²SCAN+rVV10 single points on the same structures for 1099 steps of smaller fragments without spin. Its barriers differed from our DFT code's by a mean 0.004 eV (0.6% of their mean size), and by at most 0.03."], "outcome": "On the lowest proposed path DFT found no saddle, and its products relaxed straight back to the reactants. The path may rise further, so the barrier is a lower bound for it. The top is no stationary point: DFT relaxed it with its reacting coordinates held where PET-MAD's path was highest, and with springs on any other bond within the adsorbate that was about to part.", "top_above_the_reactants_eV": {"rev-vdW-DF2": 0.13, "r²SCAN+rVV10": 0.18, "optB88-vdW": 0.1, "RPBE": -0.16, "range": "0.34 eV, 239% of their mean size (0.08 eV without RPBE)"}, "reaction_energy_eV": {"rev-vdW-DF2": -0.53, "r²SCAN+rVV10": -0.57, "optB88-vdW": -0.44, "RPBE": -0.66, "range": "0.22 eV, 40% of their mean size (0.13 eV without RPBE)", "signs": "agree"}, "rates": {"about": "By transition-state theory, at kT/h over the highest in free energy of the top and the two sides, with no tunnelling, diffusion or count of equivalent paths. Where two fragments meet, a constant is per site, and is to be multiplied by both coverages. The adsorbate's atoms vibrate harmonically on a rigid slab, with imaginary modes and those under 50 cm⁻¹ raised to that, which understates the entropy of what is loosely bound.", "°C": [200, 300, 400], "forward": {"rev-vdW-DF2_zero_point_change_to_the_top_eV": 0.01, "rev-vdW-DF2_prefactor_over_the_top_at_300_°C_per_s": "9.3e+12", "log10_rate_constant_per_s": {"rev-vdW-DF2": [11.4, 11.7, 11.9], "r²SCAN+rVV10": [11.0, 11.3, 11.6], "optB88-vdW": [11.8, 12.1, 12.2], "RPBE": [13.0, 13.1, 13.1], "range": [2.0, 1.8, 1.5], "range_without_RPBE": [0.8, 0.8, 0.6]}}, "backward": {"rev-vdW-DF2_zero_point_change_to_the_top_eV": 0.0, "rev-vdW-DF2_prefactor_over_the_top_at_300_°C_per_s": "1.2e+13", "log10_rate_constant_per_s": {"rev-vdW-DF2": [6.0, 7.2, 8.1], "r²SCAN+rVV10": [5.0, 6.4, 7.5], "optB88-vdW": [7.3, 8.3, 9.1], "RPBE": [6.1, 7.4, 8.4], "range": [2.3, 1.9, 1.6], "range_without_RPBE": [2.3, 1.9, 1.6]}}}, "in_rev-vdW-DF2": {"apart": {"Ir(CH3C(CH2)CH3)(CO)3*": "Ir to 2 Al and 2 Ir; C to 1 Ir (×2)", "Ir(CO)3*": "Ir to 2 Al and 2 Ir; C to 1 Ir (×2)", "CH3C(CH2)CH3*": "C to 1 Ir (×2)"}, "along_the_path": {"before": {"eV_against_the_top_on_the_structures_mesh": -0.01, "parting_Ir1–C2_Å": 2.35, "bonded": "Ir to 2 Al and 2 Ir; C to 1 Ir (×2)"}, "top": {"eV_against_the_top_on_the_structures_mesh": 0.0, "parting_Ir1–C2_Å": 2.49, "bonded": "Ir to 2 Al and 2 Ir; C to 1 Ir (×2)"}}, "at_the_top": {"bonds_to_the_slab_Å": {"Ir1–Al(s)": [2.46, 2.63], "Ir1–Ir(s)": [2.88, 2.89], "C14–Ir(s)": [2.02], "C18–Ir(s)": [1.99]}, "own_bonds_Å": {"Ir1–C2": 2.49, "C2–C5": 1.38, "C5–C6": 1.5, "C5–C10": 1.5, "Ir1–C14": 2.12, "C14–O15": 1.19, "Ir1–C16": 1.89, "C16–O17": 1.16, "Ir1–C18": 2.18, "C18–O19": 1.18}, "bader_charge_e": -0.99, "bader_charges_e": {"Ir1": -0.36, "C2": -0.12, "C5": -0.01, "C6": 0.02, "C10": 0.03, "C14": 0.79, "O15": -1.11, "C16": 0.95, "O17": -1.11, "C18": 0.79, "O19": -1.12}, "work_function_eV": {"clean": 5.18, "with_it": 4.82}, "d_band_centre_of_the_bonded_atoms_when_clean_eV": -1.7, "largest_move_of_a_slab_atom_Å": 0.19, "wavenumbers_cm-1": "4i 35 44 55 61 72 77 81 103 114 133 171 190 196 220 237 266 319 381 392 396 410 423 445 457 463 481 504 522 788 799 912 924 951 997 1038 1055 1272 1355 1361 1367 1413 1421 1436 1449 1541 1771 1794 1994 2930 2937 2984 2994 3001 3046 3072 3097", "structure_Å": "Ir1 0.00 0.00 1.86; C2 1.73 1.35 3.02; H3 1.36 2.35 2.80; H4 2.66 1.06 2.53; C5 1.37 0.72 4.20; C6 0.37 1.28 5.15; H7 -0.27 0.49 5.58; H8 0.92 1.73 6.00; H9 -0.26 2.05 4.70; C10 2.17 -0.44 4.72; H11 1.53 -1.29 4.98; H12 2.95 -0.77 4.02; H13 2.66 -0.11 5.65; C14 1.15 -1.78 1.94; O15 1.40 -2.55 2.81; C16 -1.24 -0.73 3.09; O17 -2.00 -1.17 3.84; C18 -1.13 1.87 1.93; O19 -1.51 2.49 2.86; Al(s) -1.26 -0.87 -0.07; Al(s) 1.44 1.03 -0.10; Ir(s) -1.11 1.85 -0.06; Ir(s) 1.35 -1.66 -0.07"}}, "notes": ["Whatever has over nine atoms other than H is in a wider cell than the rest. Each energy is taken against its own cell's clean slab.", "In RPBE the top lies below the reactants or the products, so the barrier is only the rise to the higher of those."], "run_times": ["a search for a fragment's poses with the learned potential PET-MAD (131 atoms): 1,821 s on 16 vCPUs (Intel Xeon).", "a search for a step's saddles with the learned potential PET-MAD (131 atoms): 2,843 s on 16 vCPUs (Intel Xeon).", "rev-vdW-DF2 search for a saddle and its ends in our DFT code, with the learned potential PET-MAD choosing the steps, 2 runs (131 atoms): 1,855 to 3,425 s each on 16 vCPUs (AMD EPYC).", "rev-vdW-DF2 relaxation of a slab in our DFT code (112 atoms): 81 s on 16 vCPUs (AMD EPYC).", "rev-vdW-DF2 single point on a slab in our DFT code, with a search for lower electronic states, 3 runs (112 to 131 atoms): 55 to 903 s each on 16 vCPUs (AMD EPYC, Intel Xeon).", "r²SCAN+rVV10 single point on a slab in our DFT code, with a search for lower electronic states, 2 runs (112 to 131 atoms): 202 to 216 s each on 16 vCPUs (AMD EPYC).", "optB88-vdW single point on a slab in our DFT code, with a search for lower electronic states, 2 runs (112 to 131 atoms): 88 to 124 s each on 16 vCPUs (AMD EPYC, Intel Xeon).", "RPBE single point on a slab in our DFT code, with a search for lower electronic states, 2 runs (112 to 131 atoms): 48 to 58 s each on 16 vCPUs (AMD EPYC).", "searches for saddles and their ends with a learned potential, and not DFT (131 atoms): 37 s on one shared H100.", "rev-vdW-DF2 force constants of an adsorbate by finite differences in our DFT code, 4 runs (131 atoms): 768 to 1,730 s each on 16 vCPUs (AMD EPYC, Intel Xeon)."]}